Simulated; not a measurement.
{"title": "On bare wurtzite ZnO(10-10), GeF₄ hands one F to one Zn atom, while the rest of it bonds to an O atom", "sort": "barrier of a ligand's transfer to an oxide", "process": "A model of a step in thermal atomic layer etching. Materials and reagents are varied systematically, so this pair needn't be a known or workable etch.", "equation": "O* + GeF₄ → O–GeF₃* + F*", "notation": "A star marks what is bound to the surface. Each gas is the one written molecule, though some would condense or form dimers, as those of Al and Ga do strongly.", "surface": "bare wurtzite ZnO(10-10). The reacting atom is one of the top Zn atoms, chosen for its low coordination. It starts with 3 O as neighbours. Only paths that hand the ligand to that atom were searched.", "series": [{"series": "On oxides, GeF₄ hands one F to a metal atom, while the rest of it bonds to an O atom", "what_changes": "the surface", "here": "bare wurtzite ZnO(10-10)"}, {"series": "On bare wurtzite ZnO(10-10), a reagent hands one F to one Zn atom, while the rest of it bonds to an O atom", "what_changes": "the reagent", "here": "GeF₄"}, {"series": "On bare wurtzite ZnO(10-10), MF₄ hands one F to one Zn atom, while the rest of it bonds to an O atom", "what_changes": "the central atom M", "here": "Ge"}], "method": {"slab": "The slab was cut from the bulk crystal, with 4 bilayers, of which the lowest 2 are held. Its back is bare and relaxed. For this record DFT relaxed all but the 64 held atoms of the slab's 128 (Zn₆₄O₆₄), in a periodic cell of 12.23 by 12.23 Å at 116° (1.34 nm²) that is 25 Å high.", "dft": "Plane-wave PAW DFT, with a cutoff of 570 eV (around which the plane waves fade out), the Γ point alone, Gaussian smearing of 0.02 eV and a dipole correction. Each gas is one molecule in a box, at the same cutoff. Structures were converged on r²SCAN+rVV10's own forces, to 0.03 eV/Å unless a doubt says otherwise, by our optimiser, in which a learned potential only chooses the next point. Each energy is then a single point with a search for lower electronic states, magnetic ones included. The values in HSE06-D3(BJ), rev-vdW-DF2, RPBE and ωB97M-V are such single points on r²SCAN+rVV10's structures, and not those methods' own minima or saddles. RPBE has no dispersion term, so can put a state that dispersion binds, as it does a large adsorbed molecule, far too high.", "search": "Paths were searched with the potential PET-MAD (PET-MAD-S 1.6, learned from r²SCAN without spin), with D3(BJ) added. From 32 choices of reacting atoms it relaxed 208 poses with the bonds half made, tried to climb from 28 of them to saddles, and drove the bonds from 20 other starts, and found 26 paths, repeats included. The choices were of these sorts: Ge goes to a bridging O of the same Zn atom; Ge goes to a bridging O that isn't bonded to that Zn atom. One of the lowest paths was then tried in DFT. Each saddle has a negative curvature in DFT, and was followed down on both sides. A lower path, or another reaction altogether, may exist. The chosen path began with the reagent's centre already on the anion, so DFT also sought the way there, by drawing that bond apart.", "zero_point_terms": "They are harmonic, from the vibrations of 13 atoms at and around the reacting bonds, with all the others held.", "warnings": "The optimiser's points go through the program's interface for dynamics, which can warn of a trajectory's energy whenever the search jumps to an unrelated structure. A real change of electronic state at a given structure shows against its single point, and is then listed as a doubt."}, "known_errors": ["This sort of step hasn't been checked against measurements on surfaces.", "A search with twice the effort and another seed led DFT to a highest saddle or a product over 0.1 eV lower in 8 of 28 repeated cases (by up to 1.19 eV), and to another sort of outcome in 3. On bare oxides alone, it found a lower one in 4 of 7. A finer k-mesh changed 14 cases' energies by 0.003 eV on average (0.4% of their mean size), and by at most 0.01.", "Molecules and crystals passed our check of the changes between like cases, against measured or tabulated enthalpies, which include the vibrations that these energies lack. r²SCAN+rVV10's mean errors, with their shares of the enthalpies' mean size, were 0.17 eV (5%) for 19 sublimations of halides, 0.10 eV (9%) for 13 gaseous dimers and adducts, 0.31 eV (33%) for 9 gas reactions that each exchange two to four F for Cl (half of it from InF₃ alone) and 0.33 eV (35%) for 4 reactions that form gaseous acetylacetonates. In the first two groups its values mostly lie above the enthalpies. On r²SCAN+rVV10's structures the four shares were 4, 8, 50 and 52% in HSE06-D3(BJ); 11, 10, 39 and 46% in rev-vdW-DF2; 43, 42, 41 and 53% in RPBE; 4, 5, 35 and 24% in ωB97M-V.", "Energies are electronic ones, extrapolated to no smearing, with no zero-point, thermal or entropy terms and no spin–orbit coupling. They hold for this slab and coverage, and the slab's size wasn't varied for this case.", "Products in which the halogen has also taken the site of one of the surface's O weren't sought, so the series leave out the few that turned up. "], "doubts": ["Some of these results are doubtful; see the notes after them."], "reacting_bonds": {"site_and_mechanism": "Ge goes to a bridging O that isn't bonded to that Zn atom", "bonds_to_form": ["F132–Zn115", "Ge129–O126"], "bonds_to_break": ["Ge129–F132"]}, "outcome": "One saddle was found on the path.", "values": [{"quantity": "barrier, for a later part of the step", "definition": "The energy of the saddle less that of the adsorbed complex. The path itself starts 0.37 eV above the latter, and no barrier between those two was calculated.", "eV": {"r²SCAN+rVV10": 0.75, "HSE06-D3(BJ)": 0.88, "rev-vdW-DF2": 0.69, "RPBE": 0.73, "ωB97M-V": 0.73}, "agreement": "The slab's 4 methods with dispersion span 0.19 eV, or 25% of r²SCAN+rVV10's value.", "zero_point_term_to_add_eV": {"r²SCAN+rVV10": -0.02}}, {"quantity": "saddle's energy from the gas, for a later part of the step", "definition": "The energy of the saddle less that of the reactants apart. It's negative where the saddle lies below the gas's level.", "eV": {"r²SCAN+rVV10": -1.83, "HSE06-D3(BJ)": -1.64, "rev-vdW-DF2": -1.44, "RPBE": -0.59, "ωB97M-V": -1.87}, "agreement": "The slab's 4 methods with dispersion agree on the sign, and span 0.43 eV, or 23% of r²SCAN+rVV10's value. RPBE, without dispersion, has the same sign as r²SCAN+rVV10.", "zero_point_term_to_add_eV": {"r²SCAN+rVV10": 0.01}}, {"quantity": "reverse barrier, for a part of the step", "definition": "The energy of the saddle less that of the path's end.", "eV": {"r²SCAN+rVV10": 0.48, "HSE06-D3(BJ)": 0.43, "rev-vdW-DF2": 0.41, "RPBE": 0.34, "ωB97M-V": 0.48}, "agreement": "The slab's 4 methods with dispersion span 0.07 eV, or 15% of r²SCAN+rVV10's value.", "zero_point_term_to_add_eV": {"r²SCAN+rVV10": -0.01}}, {"quantity": "adsorption energy", "definition": "The energy of the adsorbed complex less that of the reactants apart. It's negative where the gas binds. That state is a chemically bound adduct, with Ge129–O123 formed. Only places near the reacting sites were searched.", "eV": {"r²SCAN+rVV10": -2.58, "HSE06-D3(BJ)": -2.52, "rev-vdW-DF2": -2.13, "RPBE": -1.32, "ωB97M-V": -2.6}, "agreement": "The slab's 4 methods with dispersion agree on the sign, and span 0.47 eV, or 18% of r²SCAN+rVV10's value. RPBE, without dispersion, has the same sign as r²SCAN+rVV10.", "zero_point_term_to_add_eV": {"r²SCAN+rVV10": 0.03}}, {"quantity": "reaction energy", "definition": "The energy of the path's end less that of the reactants apart. It's negative where the step releases energy. The product is the minimum in which this path ends, and may not be the lowest.", "eV": {"r²SCAN+rVV10": -2.31, "HSE06-D3(BJ)": -2.07, "rev-vdW-DF2": -1.85, "RPBE": -0.94, "ωB97M-V": -2.35}, "agreement": "The slab's 4 methods with dispersion agree on the sign, and span 0.50 eV, or 22% of r²SCAN+rVV10's value. RPBE, without dispersion, has the same sign as r²SCAN+rVV10.", "zero_point_term_to_add_eV": {"r²SCAN+rVV10": 0.01}}], "rate_constants": {"about": "log₁₀ of rates in s⁻¹ over one saddle at one site, by harmonic transition-state theory. Each takes its method's energies, and r²SCAN+rVV10's quantum vibrations of the atoms that the zero-point terms cover, with those under 50 cm⁻¹ raised to that. The spread is that of the methods with dispersion. It isn't the whole error, since tunnelling, other paths, anharmonic motion and the other atoms' entropy are left out. None is given where a barrier is too low for the theory, or from a molecule that the method binds by under 3kT. They haven't been checked against measurements, and aren't rates of growth or etching.", "tables": [{"of": "From the adsorbed complex over the saddle. The molecule can desorb instead, so this doesn't rank gases by how readily they react. That saddle is only a later part's, and an earlier one may lie higher.", "rates": [{"celsius": 150, "log10_per_second": {"r²SCAN+rVV10": 3.2, "HSE06-D3(BJ)": 1.7, "rev-vdW-DF2": 4.0, "RPBE": 3.5, "ωB97M-V": 3.5}, "spread_in_decades": 2.3}, {"celsius": 250, "log10_per_second": {"r²SCAN+rVV10": 4.9, "HSE06-D3(BJ)": 3.7, "rev-vdW-DF2": 5.5, "RPBE": 5.1, "ωB97M-V": 5.1}, "spread_in_decades": 1.8}, {"celsius": 350, "log10_per_second": {"r²SCAN+rVV10": 6.0, "HSE06-D3(BJ)": 5.0, "rev-vdW-DF2": 6.5, "RPBE": 6.2, "ωB97M-V": 6.2}, "spread_in_decades": 1.5}]}, {"of": "Backwards from the path's end over the saddle. That saddle is only a later part's, and an earlier one may lie higher.", "rates": [{"celsius": 150, "log10_per_second": {"r²SCAN+rVV10": 7.1, "HSE06-D3(BJ)": 7.7, "rev-vdW-DF2": 7.9, "RPBE": 8.7, "ωB97M-V": 7.1}, "spread_in_decades": 0.8}, {"celsius": 250, "log10_per_second": {"r²SCAN+rVV10": 8.2, "HSE06-D3(BJ)": 8.7, "rev-vdW-DF2": 8.8, "RPBE": 9.5, "ωB97M-V": 8.2}, "spread_in_decades": 0.6}, {"celsius": 350, "log10_per_second": {"r²SCAN+rVV10": 8.9, "HSE06-D3(BJ)": 9.4, "rev-vdW-DF2": 9.5, "RPBE": 10.0, "ωB97M-V": 8.9}, "spread_in_decades": 0.6}]}]}, "states": {"about": "All of these are r²SCAN+rVV10's, unless a key names another method. An atom's number is its place in the cell, and a bonded neighbour is any atom within about 1.3 times the sum of the covalent radii, which at a saddle can be a mere contact. Energies count from the surface before the step, with any arriving gas far away. An imaginary wavenumber is from DFT's curvature along a direction that the optimiser's model gave, so its size is a lower limit. A slab's gap and edges are those of the whole thin slab at its k-points, surface states and underside included, so they aren't the material's own. Where a molecule has no bound empty level, its LUMO is a state of its box. The dipole is the whole cell's, and is positive where its positive end is on top.", "in_order": [{"state": "the surface before the step", "is": "a minimum", "bonded_neighbours_Å": {"Zn115": "O123 1.84, O107 1.91, O110 1.91", "O126": "Zn118 1.84, Zn102 1.91, Zn101 1.91"}, "bader_charges_e": {"Zn115": 1.25, "O126": -1.24}, "gap_eV": {"r²SCAN+rVV10": 1.26, "HSE06-D3(BJ)": 2.55}, "band_edges_from_the_vacuum_eV": {"r²SCAN+rVV10": {"highest_filled": -5.9, "lowest_empty": -4.64}, "HSE06-D3(BJ)": {"highest_filled": -6.71, "lowest_empty": -4.16}}, "dipole_e_Å": -0.02}, {"state": "the arriving gas", "is": "a molecule of GeF₄", "lengths_Å": {"Ge129–F132": 1.69}, "bonded_neighbours_Å": {"Ge129": "F133 1.69, F131 1.69, F130 1.69, F132 1.69", "F132": "Ge129 1.69"}, "bader_charges_e": {"Ge129": 2.73, "F132": -0.68}, "homo_lumo_gap_eV": {"r²SCAN+rVV10": 8.29, "HSE06-D3(BJ)": 9.85}}, {"state": "the adsorbed complex", "is": "a minimum off the path, the lowest that was found with the gas whole, which may lie at another site", "energy_eV": -2.58, "lengths_Å": {"Ge129–F132": 1.7, "Ge129–O123": 1.79, "F130–Zn115": 1.99}, "bonded_neighbours_Å": {"Zn115": "O107 1.90, O110 1.90, O123 2.07, F130 1.99", "O123": "Ge129 1.79, Zn99 2.04, Zn102 2.04, Zn115 2.07", "Ge129": "F131 1.70, F132 1.70, F133 1.85, F130 1.89, O123 1.79", "F130": "Ge129 1.89, Zn115 1.99", "F132": "Ge129 1.70"}, "bader_charges_e": {"Zn115": 1.34, "O123": -1.29, "Ge129": 2.69, "F130": -0.74, "F132": -0.7, "sum over the atoms from the gas": -0.21}, "gap_eV": {"r²SCAN+rVV10": 1.28, "HSE06-D3(BJ)": 2.58}, "dipole_e_Å": -0.54, "other_bonds_since_the_reactants": "Zn114–F133, Zn115–F130 and O123–Ge129 formed"}, {"state": "the path's start", "is": "a minimum", "energy_eV": -2.21, "lengths_Å": {"F132–Zn115": 2.16, "Ge129–O126": 1.93, "Ge129–F132": 1.94}, "other_bonds_since_the_reactants": "Zn113–F131, Zn118–F132 and O123–Ge129 formed"}, {"state": "the saddle", "is": "a saddle", "energy_eV": -1.83, "lengths_Å": {"F132–Zn115": 1.96, "Ge129–O126": 1.91, "Ge129–F132": 2.63}, "angles_deg": {"Ge129–F132–Zn115": 90, "F132–Ge129–O126": 76}, "imaginary_wavenumber_per_cm": 82, "bonded_neighbours_Å": {"Zn115": "O107 1.92, O110 1.95, O123 2.04, F132 1.96", "O126": "Ge129 1.91, Zn118 2.01, Zn102 2.01, Zn101 2.06", "Ge129": "F130 1.71, F133 1.75, F131 1.84, O126 1.91, O123 1.92", "F132": "Zn115 1.96, Zn118 2.02"}, "bader_charges_e": {"Zn115": 1.34, "O126": -1.28, "Ge129": 2.62, "F132": -0.75, "sum over the atoms from the gas": -0.31}, "gap_eV": {"r²SCAN+rVV10": 1.26, "HSE06-D3(BJ)": 2.55}, "dipole_e_Å": -0.67, "other_bonds_since_the_reactants": "Zn113–F131, Zn118–F132 and O123–Ge129 formed"}, {"state": "the path's end", "is": "a minimum", "energy_eV": -2.31, "lengths_Å": {"F132–Zn115": 1.97, "Ge129–O126": 1.87, "Ge129–F132": 3.05}, "bonded_neighbours_Å": {"Zn115": "O107 1.94, O110 1.96, O123 2.05, F132 1.97", "O126": "Ge129 1.87, Zn102 2.05, Zn118 2.05, Zn101 2.09", "Ge129": "F130 1.69, F133 1.83, F131 1.84, O126 1.87, O123 1.88, Zn102 2.58", "F132": "Zn115 1.97, Zn118 1.97"}, "bader_charges_e": {"Zn115": 1.35, "O126": -1.28, "Ge129": 2.6, "F132": -0.75, "sum over the atoms from the gas": -0.31}, "gap_eV": {"r²SCAN+rVV10": 1.26, "HSE06-D3(BJ)": 2.54}, "dipole_e_Å": -0.49, "other_bonds_since_the_reactants": "Zn102–Ge129, Zn113–F131, Zn114–F133, Zn118–F132 and O123–Ge129 formed"}]}, "structures": {"about": "Positions in Å of the reacting groups and the atoms that hold them, with the vacuum along +z. The minima and saddles are r²SCAN+rVV10's. The slab is periodic in its plane, so two bonded atoms may be printed a cell apart.", "the path's start": "Zn101 -4.43 2.81 14.58; Zn102 -2.62 5.44 14.02; O107 -3.80 9.85 14.48; O110 -5.50 7.24 14.20; Zn113 -1.27 2.84 15.24; Zn114 0.47 5.35 15.00; Zn115 -4.04 8.07 15.16; Zn118 -5.71 5.57 15.13; O123 -2.50 6.88 15.37; O126 -3.98 4.66 15.27; Ge129 -3.17 5.55 16.78; F130 -4.03 4.51 17.86; F131 -1.72 4.39 16.63; F132 -4.72 6.71 16.71; F133 -2.38 6.53 17.96", "the saddle": "Zn101 -4.41 2.81 14.60; Zn102 -2.70 5.43 14.00; O107 -3.78 9.82 14.48; O110 -5.52 7.21 14.12; Zn113 -1.23 2.75 15.19; Zn114 0.49 5.36 15.01; Zn115 -4.18 8.10 15.24; Zn118 -5.70 5.67 15.29; O123 -2.56 6.87 15.38; O126 -3.96 4.67 15.37; Ge129 -2.84 5.49 16.69; F130 -3.86 5.17 18.03; F131 -1.90 3.91 16.71; F132 -5.00 7.00 16.64; F133 -1.51 6.21 17.57", "the path's end": "Zn101 -4.39 2.81 14.59; Zn102 -2.71 5.48 13.93; O107 -3.77 9.79 14.50; O110 -5.48 7.20 14.11; Zn113 -1.23 2.70 15.21; Zn114 0.44 5.38 15.20; Zn115 -4.21 8.08 15.31; Zn118 -5.70 5.66 15.31; O123 -2.53 6.90 15.38; O126 -3.90 4.68 15.38; Ge129 -2.57 5.40 16.50; F130 -3.18 5.78 18.03; F131 -2.09 3.65 16.81; F132 -5.16 7.00 16.65; F133 -0.80 5.73 16.80"}, "notes_on_the_results": {"doubts": ["The bond Ge129–O126 is already made at the path's start, so the reagent is chemically bound there. No saddle was located for that bond's forming."]}, "run_times": ["search for a molecule's low forms with the learned potential OrbMol-v2 (5 atoms): 12 s on 8 vCPUs (AMD EPYC).", "search for the step's paths with the learned potential PET-MAD and D3(BJ) (133 atoms): 3,167 s on 16 vCPUs (AMD EPYC).", "r²SCAN+rVV10 relaxation, with the learned potential PET-MAD choosing the steps, 3 runs (128 to 133 atoms): 31 to 82 s each on 16 vCPUs (AMD EPYC, Intel Xeon).", "r²SCAN+rVV10 single point, with a search for lower electronic states, 6 runs (128 to 133 atoms): 55 to 142 s each on 16 vCPUs (AMD EPYC, Intel Xeon).", "r²SCAN+rVV10 relaxation of a molecule in the DFT code, with the learned potential PET-MAD choosing the steps (5 atoms): 19 s on 8 vCPUs (AMD EPYC).", "r²SCAN+rVV10 single point of a molecule in the DFT code, with a search for lower electronic states (5 atoms): 18 s on 8 vCPUs (AMD EPYC).", "r²SCAN+rVV10 search for saddles and their ends in the DFT code, with the learned potential PET-MAD choosing the steps, 2 runs (133 atoms): 231 to 1,500 s each on 16 vCPUs (AMD EPYC).", "search for the lowest product with the learned potential PET-MAD and D3(BJ) (133 atoms): 296 s on 16 vCPUs (AMD EPYC).", "rev-vdW-DF2 single point of a molecule in the DFT code, with a search for lower electronic states (5 atoms): 17 s on 8 vCPUs (AMD EPYC).", "RPBE single point of a molecule in the DFT code, with a search for lower electronic states (5 atoms): 12 s on 8 vCPUs (Intel Xeon).", "HSE06-D3(BJ) single point of a molecule in the DFT code, with a search for lower electronic states (5 atoms): 23 s on 8 vCPUs (AMD EPYC).", "ωB97M-V single point of a molecule in the DFT code, with a search for lower electronic states (5 atoms): 62 s on 8 vCPUs (AMD EPYC).", "rev-vdW-DF2 single point, with a search for lower electronic states (128 atoms): 50 s on 16 vCPUs (AMD EPYC).", "RPBE single point, with a search for lower electronic states (128 atoms): 48 s on 16 vCPUs (AMD EPYC).", "HSE06-D3(BJ) single point, with a search for lower electronic states (128 atoms): 281 s on 16 vCPUs (AMD EPYC).", "ωB97M-V single point, with a search for lower electronic states (128 atoms): 1,165 s on 16 vCPUs (AMD EPYC).", "rev-vdW-DF2 single points on 3 structures in the DFT code, with a search for lower electronic states (133 atoms): 559 s on 16 vCPUs (Intel Xeon).", "RPBE single points on 3 structures in the DFT code, with a search for lower electronic states (133 atoms): 239 s on 16 vCPUs (Intel Xeon).", "HSE06-D3(BJ) single points on 3 structures in the DFT code, with a search for lower electronic states (133 atoms): 45 s on one H100.", "ωB97M-V single points on 3 structures in the DFT code, with a search for lower electronic states (133 atoms): 78 s on one H100.", "r²SCAN+rVV10 force constants by finite differences in the DFT code, 4 runs (128 to 133 atoms): 606 to 1,374 s each on 16 vCPUs (AMD EPYC, Intel Xeon).", "r²SCAN+rVV10 force constants by finite differences in the DFT code (5 atoms): 146 s on 8 vCPUs (Intel Xeon)."]}